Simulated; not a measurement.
{"material": "ZrO2 with Ba on 3.12% of the cation sites and compensating vacancies on 1.56% of the O sites, as a (111) film at 0% biaxial strain", "series": ["Fluorite oxides with 1 Ba on cation sites and 1 anion vacancy, in a cell of 32 formula units, as a (111) film at 0% strain: the host changes", "ZrO2 with 1 X on cation sites and 1 anion vacancy, in a cell of 32 formula units, as a (111) film at 0% strain: the element X changes", "ZrO2 with n Ba on cation sites and n anion vacancies, in a cell of 32 formula units, as a (111) film at 0% strain: the number n changes", "ZrO2 with 1 Ba on cation sites and 1 anion vacancy, in a cell of 32 formula units, as a (111) film: the strain changes"], "method": "Plane-wave PAW DFT in our DFT code, with static nuclei, in a neutral periodic cell of 32 formula units, Zr31BaO63. Structures were searched with the learned potential PET-MAD, which also proposed the steps, and relaxed on r²SCAN+rVV10's forces at the k-point (¼, ¼, ¼). Values in r²SCAN, PBEsol and LDA are each relaxed again in that functional, on its own lattice, and HSE06's are single points on the r²SCAN+rVV10 structures. Energies, gaps and charges are taken on four k-points that include Γ, after a search for lower electronic states, which also tries spin in the main method, and in the others if the gap is narrow. A gap is between the last filled and the first empty level there, a defect's included. The smooth cutoff is centred at 570 eV, or 510 eV in HSE06. The film is a bulk cell with no surfaces, whose plane is held at this strain from the same composition's stress-free polar phase (positive is tensile). It can stretch and shear out of that plane. The polar phase's long axis is a, its polar and spacer layers alternate along b, and its polar axis is c. Space groups are those of the pure oxides. The starting state was tested for a plateau by relaxing its atoms further, towards 0.001 eV/Å, and then its cell if they moved, and any fall of over 0.5 meV per formula unit was kept. The reversed states and any minimum on a route weren't tested so. The cations are in one fixed quasi-random arrangement. Coordinations are Hoppe's effective ones, with their weighted bond lengths. The dopants' and vacancies' sites aren't searched again in the reversed state, so it can differ in energy. Uniform reversal is a climbing elastic band on which the rows of anions along c are held in step, as is the ions' net shift along a and b. The atoms are otherwise free. A barrier is its top over the starting state. That top wasn't tested for a second unstable direction, so a lower way may lie beside it. The polarisation is half the charge that a reversal moves along c, by Berry phases. Those phases, and the images' and the reversed state's energies, are at (¼, ¼, ¼). The steepest slope is the field along c at which the band's own path would run downhill throughout. Nothing is relaxed in a field, so it only estimates the intrinsic coercive field. Real films switch by nuclei and moving walls, at lower fields. The free path holds no atoms, and its barrier depends on the cell's size. It was searched with PET-MAD, on which its way between the saddles rests. The other methods have only the saddle that is highest in the main one.", "known_errors": ["The checks against measurements give mean differences, for r²SCAN+rVV10 unless another method is named. Our marks were set beforehand. A value's is in brackets, and changes between compositions or stresses have to be within 50% of their size, with 80% going the right way.", "The polarisation by the tetragonal route, against spontaneous ones inferred from Y-doped HfO2 films: 12% off on 3 values (mark 20%). This met our marks.", "That polarisation, against √3 times the remanent one of (111) HfO2 films with Ce, Y or Zr: 2.1 times as large on 5 values (mark 20%); the changes are 46% off; 2 of 2 go the right way. This missed our marks. A remanent value counts only the part of a film that is polar and switches.", "The steepest slope of a uniform reversal's energy against its polarisation, on the route where it's least, against the coercive fields along c of (111) HfO2 films with Ce, Y or Zr: 7.7 times as large on 5 values (mark 50%). This missed our marks. Films switch by nuclei and moving walls.", "Barriers have no measured values. Other dopants weren't checked, nor the effects of vacancies or strain.", "VASP's r²SCAN+rVV10 differs by 4% on 22 barriers (of 74 meV per formula unit on average).", "In undoped crystals, on 24 barriers (of 106 meV per formula unit on average), the differences from the RPA are 5% for r²SCAN+rVV10, 7% for r²SCAN, 5% for PBEsol, 9% for LDA and 12% for HSE06.", "The free path is searched twice, the second time harder, and the lower sound one is kept. ", "Our DFT code warns that the Berry phases' mesh is coarse, but 2×2×4 k-points changed 15 polarisations by 0.3% at most.", "Another quasi-random arrangement of the dopants changed 48 uniform barriers by 11% on average, and 37 meV per formula unit at most."], "starting_state": {"r²SCAN+rVV10": {"a_b_c_A": [5.291, 5.063, 5.106], "volume_per_cation_site_A3": 34.2, "by_element": {"Ba": {"coordination": 7.0, "bond_A": 2.6, "bader_charge_e": 1.53}, "Zr": {"coordination": 6.6, "bond_A": 2.143, "bader_charge_e": 2.68}, "O": {"coordination": 3.3, "bond_A": 2.143, "bader_charge_e": -1.34}}, "mean_anion_shifts_from_fluorite_A": {"tetragonal_along_a": 0.356, "polar_along_c": 0.291, "antipolar_along_c": 0.286}, "mean_stress_in_the_plane_GPa": -0.2}, "gap_eV": {"r²SCAN+rVV10": 4.21, "HSE06": 5.29}}, "uniform_reversal": {"by the tetragonal structure": {"motion": "The threefold oxygens go back through their fluorite sites, and the same layers end polar.", "no_band_to_a_reversed_state": "In r²SCAN+rVV10 the reversed state relaxed to a structure nearer to the tetragonal phase. It ended 0.19 Å rms from the pure tetragonal phase, with 1 atom over 0.7 Å from its sites, and 11% of the way to the polar phase.", "barrier_to_the_tetragonal_phase_meV_per_formula_unit": {"r²SCAN+rVV10": 36.8, "HSE06": 33.9}, "r²SCAN+rVV10": {"tetragonal_minimum": "yes", "anions'_mean_travel_against_the_cations_A": 0.259, "effective_charge_of_an_anion_over_that_travel_e": -1.96, "images": {"charge_switched_uC_per_cm2": [0.0, 6.6, 13.5, 21.0, 29.4, 38.1, 46.8], "energy_meV_per_formula_unit": [0.0, 6.1, 19.1, 31.6, 36.6, 32.8, 28.2], "largest_force_left_eV_per_A": 0.03}}, "top": {"r²SCAN+rVV10": {"a_b_c_A": [5.252, 5.093, 5.112], "angles_deg": [89.6, 90.4, 90.1], "volume_per_cation_site_A3": 34.18, "by_element": {"Ba": {"coordination": 7.2, "bond_A": 2.58, "bader_charge_e": 1.53}, "Zr": {"coordination": 6.3, "bond_A": 2.136, "bader_charge_e": 2.69}, "O": {"coordination": 3.2, "bond_A": 2.138, "bader_charge_e": -1.35}}, "mean_anion_shifts_from_fluorite_A": {"tetragonal_along_a": 0.299, "polar_along_c": 0.122, "antipolar_along_c": 0.097}, "mean_stress_in_the_plane_GPa": -1.1}, "gap_eV": {"r²SCAN+rVV10": 4.38, "HSE06": 5.49}}}, "with the layers changing roles": {"motion": "The spacer layers turn polar as the polar ones turn into spacers. Halfway is the Pbcn structure, or the tetragonal one where the antipolar shift vanishes.", "barrier_meV_per_formula_unit": {"r²SCAN+rVV10": 54.4, "r²SCAN": 50.9, "PBEsol": 51.0, "LDA": 51.3, "HSE06": 49.3}, "polarisation_uC_per_cm2": {"r²SCAN+rVV10": 48.8, "r²SCAN": 46.6, "PBEsol": 49.4, "LDA": 51.8}, "steepest_slope_as_a_field_there_and_back_MV_per_cm": {"r²SCAN+rVV10": [9.8, 7.4], "r²SCAN": [9.3, 6.9], "PBEsol": [9.4, 7.1], "LDA": [9.0, 6.5]}, "reversed_state's_energy_meV_per_formula_unit": {"r²SCAN+rVV10": 30.3, "r²SCAN": 27.3, "PBEsol": 27.8, "LDA": 31.0}, "antipolar_shift_near_halfway_A": {"r²SCAN+rVV10": 0.03, "r²SCAN": 0.03, "PBEsol": 0.03, "LDA": 0.03}, "r²SCAN+rVV10": {"polarisation_normal_to_the_film_uC_per_cm2": 28.4, "anions'_mean_travel_against_the_cations_A": 0.538, "effective_charge_of_an_anion_over_that_travel_e": -1.97, "images": {"charge_switched_uC_per_cm2": [0.0, 7.1, 13.4, 19.4, 25.5, 32.9, 40.5, 52.6, 63.7, 73.3, 82.9, 90.6, 97.6], "energy_meV_per_formula_unit": [0.0, 6.7, 19.3, 31.1, 39.1, 41.9, 39.6, 38.0, 48.0, 54.4, 47.5, 35.8, 30.3], "largest_force_left_eV_per_A": 0.06}}, "top": {"r²SCAN+rVV10": {"a_b_c_A": [5.271, 5.096, 5.115], "angles_deg": [89.6, 90.2, 89.9], "volume_per_cation_site_A3": 34.35, "by_element": {"Ba": {"coordination": 6.9, "bond_A": 2.555, "bader_charge_e": 1.54}, "Zr": {"coordination": 6.2, "bond_A": 2.133, "bader_charge_e": 2.69}, "O": {"coordination": 3.2, "bond_A": 2.135, "bader_charge_e": -1.35}}, "mean_anion_shifts_from_fluorite_A": {"tetragonal_along_a": 0.308, "polar_along_c": -0.105, "antipolar_along_c": 0.122}, "mean_stress_in_the_plane_GPa": -0.9}, "gap_eV": {"r²SCAN+rVV10": 4.27, "HSE06": 5.36}}}, "across the cation planes": {"motion": "The threefold oxygens go on through a plane of cations, by the Pbcm structure. That moves charge the opposite way to the other two routes.", "barrier_meV_per_formula_unit": {"r²SCAN+rVV10": 126.3, "r²SCAN": 136.9, "PBEsol": 129.7, "LDA": 128.8, "HSE06": 155.2}, "polarisation_uC_per_cm2": {"r²SCAN+rVV10": 63.4, "r²SCAN": 64.8, "PBEsol": 63.5, "LDA": 63.2}, "steepest_slope_as_a_field_there_and_back_MV_per_cm": {"r²SCAN+rVV10": [15.2, 14.2], "r²SCAN": [16.0, 14.8], "PBEsol": [16.0, 14.8], "LDA": [17.9, 15.9]}, "reversed_state's_energy_meV_per_formula_unit": {"r²SCAN+rVV10": -0.1, "r²SCAN": -0.1, "PBEsol": -0.1, "LDA": -0.1}, "r²SCAN+rVV10": {"polarisation_normal_to_the_film_uC_per_cm2": 36.9, "anions'_mean_travel_against_the_cations_A": 0.677, "effective_charge_of_an_anion_over_that_travel_e": -2.03, "images": {"charge_switched_uC_per_cm2": [0.0, 7.8, 17.9, 30.5, 45.5, 62.5, 80.5, 96.3, 108.9, 119.0, 126.7], "energy_meV_per_formula_unit": [0.0, 7.1, 31.9, 72.3, 110.1, 125.9, 108.8, 69.6, 31.4, 7.3, -0.1], "largest_force_left_eV_per_A": 0.03}}, "top": {"r²SCAN+rVV10": {"a_b_c_A": [5.323, 5.008, 5.051], "angles_deg": [91.3, 90.3, 90.2], "volume_per_cation_site_A3": 33.65, "by_element": {"Ba": {"coordination": 7.2, "bond_A": 2.625, "bader_charge_e": 1.53}, "Zr": {"coordination": 6.0, "bond_A": 2.126, "bader_charge_e": 2.67}, "O": {"coordination": 3.0, "bond_A": 2.115, "bader_charge_e": -1.34}}, "mean_anion_shifts_from_fluorite_A": {"tetragonal_along_a": 0.36, "polar_along_c": 0.618, "antipolar_along_c": 0.616}, "mean_stress_in_the_plane_GPa": 1.2}, "gap_eV": {"r²SCAN+rVV10": 3.93, "HSE06": 4.97}}}}, "easiest_uniform_route": {"r²SCAN+rVV10": "with the layers changing roles", "r²SCAN": "with the layers changing roles", "PBEsol": "with the layers changing roles", "LDA": "with the layers changing roles", "HSE06": "with the layers changing roles"}, "lowest_free_path_found": {"search": "PET-MAD relaxed 8 paths, towards 2 reversed states. The one that was kept, by its r²SCAN+rVV10 top, began as the route across the cation planes, taken by single rows of oxygen. It has 6 high summits in PET-MAD, of which r²SCAN+rVV10 refined 1.", "barrier_meV_per_formula_unit": {"r²SCAN+rVV10": 46.0, "r²SCAN": 46.4, "PBEsol": 43.3, "LDA": 47.0, "HSE06": 49.9}, "PET-MAD": {"deepest_well_on_the_way_under_both_polar_states_meV_per_formula_unit": 14}, "r²SCAN+rVV10": {"barrier_eV_per_cell": 1.47, "barrier_over_the_lowest_uniform_one": 0.85, "rows_of_oxygen_at_the_top": {"under a fifth of the way": 4, "on their way": 4, "over four fifths of the way": 0}}, "top": {"r²SCAN+rVV10": {"a_b_c_A": [5.262, 5.077, 5.169], "angles_deg": [89.2, 89.7, 90.2], "volume_per_cation_site_A3": 34.52, "by_element": {"Ba": {"coordination": 7.0, "bond_A": 2.613, "bader_charge_e": 1.53}, "Zr": {"coordination": 6.5, "bond_A": 2.144, "bader_charge_e": 2.68}, "O": {"coordination": 3.3, "bond_A": 2.142, "bader_charge_e": -1.34}}, "mean_anion_shifts_from_fluorite_A": {"tetragonal_along_a": 0.325, "polar_along_c": 0.534, "antipolar_along_c": 0.536}, "mean_stress_in_the_plane_GPa": 2.7}, "gap_eV": {"r²SCAN+rVV10": 4.21, "HSE06": 5.28}}}, "changes": {"from": "ZrO2 with Ba on 3.12% of the cation sites and compensating vacancies on 1.56% of the O sites, stress-free", "the barrier to uniform reversal with the layers changing roles, in meV per formula unit": {"r²SCAN+rVV10": 2.5, "r²SCAN": 2.0, "PBEsol": 2.3, "LDA": 3.2, "HSE06": 1.8, "methods_agree_on_the_sign": "too close to tell"}, "the barrier to uniform reversal across the cation planes, in meV per formula unit": {"r²SCAN+rVV10": 0.9, "r²SCAN": 0.2, "PBEsol": -0.2, "LDA": 1.2, "HSE06": -0.8, "methods_agree_on_the_sign": "too close to tell"}, "the barrier on the lowest free path found, in meV per formula unit": {"r²SCAN+rVV10": -0.8, "r²SCAN": 2.8, "PBEsol": -0.2, "LDA": 3.7, "HSE06": 8.6, "methods_agree_on_the_sign": "too close to tell", "note": "The two paths lead to different reversed states, by different routes, which the methods can rank differently."}, "the polarisation that reverses across the cation planes, in μC/cm²": {"r²SCAN+rVV10": 0.0, "r²SCAN": 0.0, "PBEsol": 0.0, "LDA": 0.0, "methods_agree_on_the_sign": "too close to tell"}}, "r²SCAN+rVV10_structure_at_the_top_with_the_layers_changing_roles": {"cell_A": [[10.541, 0.067, 0.01], [-0.042, 10.192, 0.01], [-0.042, 0.067, 10.23]], "fractional_positions": {"Ba": "0.9849 0.9801 0.9998", "Zr": "0.0095 0.0010 0.5303; 0.9845 0.2506 0.2722; 0.9922 0.2659 0.7816; 0.0119 0.5002 0.0358; 0.0090 0.4914 0.5224; 0.9865 0.7601 0.2827; 0.0178 0.7308 0.7555; 0.2341 0.9933 0.2725; 0.2502 0.0031 0.7704; 0.2584 0.2468 0.0267; 0.2578 0.2549 0.5229; 0.2420 0.4951 0.2767; 0.2490 0.4947 0.7842; 0.2631 0.7541 0.0315; 0.2561 0.7572 0.5243; 0.5124 0.0036 0.0233; 0.5026 0.9965 0.5253; 0.4875 0.2521 0.2741; 0.4940 0.2565 0.7723; 0.5059 0.5011 0.0260; 0.5040 0.4947 0.5264; 0.4910 0.7559 0.2783; 0.4968 0.7456 0.7655; 0.7373 0.9999 0.2790; 0.7443 0.0212 0.7620; 0.7530 0.2597 0.0321; 0.7606 0.2641 0.5300; 0.7386 0.4974 0.2845; 0.7513 0.5130 0.7833; 0.7489 0.7445 0.0361; 0.7607 0.7628 0.5347", "O": "0.1632 0.1148 0.1310; 0.0761 0.1085 0.3729; 0.1708 0.1018 0.6087; 0.1059 0.1241 0.8496; 0.1013 0.3661 0.1534; 0.1438 0.3702 0.4014; 0.1077 0.3669 0.6476; 0.1494 0.3686 0.9020; 0.1713 0.6017 0.1241; 0.0845 0.6134 0.3821; 0.1556 0.6194 0.6416; 0.0992 0.6080 0.8845; 0.1177 0.8468 0.1607; 0.1399 0.8707 0.4050; 0.1108 0.8688 0.6462; 0.1682 0.8578 0.8853; 0.4157 0.1450 0.1223; 0.3297 0.1433 0.3712; 0.4098 0.1381 0.6304; 0.3495 0.1334 0.8820; 0.3521 0.3842 0.1491; 0.3943 0.3838 0.4007; 0.3551 0.3820 0.6502; 0.4008 0.3813 0.8988; 0.4146 0.6425 0.1323; 0.3324 0.6412 0.3792; 0.4057 0.6341 0.6300; 0.3526 0.6312 0.8841; 0.3570 0.8913 0.1468; 0.3904 0.8832 0.4005; 0.3606 0.8790 0.6476; 0.4253 0.8774 0.8965; 0.6590 0.1127 0.1303; 0.5755 0.1032 0.3724; 0.6517 0.1263 0.6223; 0.5963 0.1267 0.8794; 0.6006 0.3666 0.1492; 0.6415 0.3653 0.4024; 0.6082 0.3792 0.6541; 0.6511 0.3898 0.9034; 0.6569 0.6075 0.1388; 0.5809 0.6091 0.3824; 0.6558 0.6285 0.6419; 0.6053 0.6377 0.8965; 0.5990 0.8638 0.1442; 0.6424 0.8646 0.4015; 0.6109 0.8804 0.6547; 0.7077 0.9010 0.9137; 0.8954 0.1539 0.1340; 0.8260 0.1439 0.3822; 0.9089 0.1433 0.6311; 0.8398 0.1578 0.8727; 0.8495 0.3953 0.1512; 0.8928 0.3843 0.4024; 0.8562 0.3919 0.6536; 0.8995 0.4025 0.9005; 0.9149 0.6441 0.1297; 0.8293 0.6433 0.3841; 0.9095 0.6360 0.6245; 0.8535 0.6703 0.8755; 0.8411 0.8702 0.1673; 0.8912 0.8872 0.4112; 0.8663 0.8850 0.6703"}}, "run_times": ["tighter r²SCAN+rVV10 relaxations of the phases in our DFT code, 6 runs (95 atoms): 46 to 208 s each on 8 vCPUs (AMD EPYC, Intel Xeon).", "one route's r²SCAN+rVV10 relaxations and elastic bands in our DFT code, with starts and steps from PET-MAD, 3 runs (95 atoms): 943 to 1,249 s each on 8 vCPUs (Intel Xeon).", "a search for paths with PET-MAD, and its r²SCAN+rVV10 saddles in our DFT code, 2 runs (95 atoms): 695 to 1,074 s each on 16 vCPUs (Intel Xeon).", "r²SCAN+rVV10 single points in our DFT code, with a search for lower electronic states and Bader charges (95 atoms): 1,020 s on 8 vCPUs (AMD EPYC).", "the phases, bands and saddle relaxed again in r²SCAN, in our DFT code, with steps from PET-MAD, 2 runs (95 atoms): 67 to 1,747 s each on 8 vCPUs (AMD EPYC, Intel Xeon).", "tighter r²SCAN relaxations of the phases in our DFT code, 2 runs (95 atoms): 50 to 575 s each on 8 vCPUs (AMD EPYC, Intel Xeon).", "r²SCAN single points in our DFT code, with a search for lower electronic states (95 atoms): 402 s on 8 vCPUs (AMD EPYC).", "the phases, bands and saddle relaxed again in PBEsol, in our DFT code, with steps from PET-MAD, 2 runs (95 atoms): 57 to 652 s each on 8 vCPUs (AMD EPYC).", "tighter PBEsol relaxations of the phases in our DFT code, 2 runs (95 atoms): 32 to 247 s each on 8 vCPUs (AMD EPYC, Intel Xeon).", "PBEsol single points in our DFT code, with a search for lower electronic states (95 atoms): 101 s on 8 vCPUs (AMD EPYC).", "the phases, bands and saddle relaxed again in LDA, in our DFT code, with steps from PET-MAD, 2 runs (95 atoms): 61 to 1,023 s each on 8 vCPUs (AMD EPYC, Intel Xeon).", "tighter LDA relaxations of the phases in our DFT code, 2 runs (95 atoms): 28 to 218 s each on 8 vCPUs (AMD EPYC, Intel Xeon).", "LDA single points in our DFT code, with a search for lower electronic states (95 atoms): 84 s on 8 vCPUs (AMD EPYC).", "HSE06 single points in our DFT code, with a search for lower electronic states (95 atoms): 4,620 s on 16 vCPUs (Intel Xeon).", "HSE06 single points in our DFT code, with a search for lower electronic states (95 atoms): 58 s on one H100.", "r²SCAN+rVV10 single points in our DFT code, with a search for lower electronic states and Berry phases (95 atoms): 1,589 s on 8 vCPUs (Intel Xeon).", "r²SCAN single points in our DFT code, with a search for lower electronic states and Berry phases (95 atoms): 1,227 s on 8 vCPUs (Intel Xeon).", "PBEsol single points in our DFT code, with a search for lower electronic states and Berry phases (95 atoms): 386 s on 8 vCPUs (Intel Xeon).", "LDA single points in our DFT code, with a search for lower electronic states and Berry phases (95 atoms): 205 s on 8 vCPUs (AMD EPYC)."]}